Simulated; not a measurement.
{"formula": "NH4K5Zn4Sn5S17", "space_group": "I-4m2", "property": "Bader charges", "method": {"name": "r²SCAN+rVV10, with Bader's analysis of the density", "program": "our DFT code", "known_error": "In our tests on over 100 crystals, our DFT code's and VASP's mean charges of an element differed by 0.01 e in the median, and by about 0.3 e at most, in perchlorates, where our DFT code's match a calculation with all the electrons."}, "notes": ["Sites are numbered by element in the order of the structure's list, and are given only where an element's atoms differ by 0.05 e or more.", "A Bader charge is not an oxidation state: in a salt it's usually smaller, and in an alloy it also counts how the atoms share the space.", "Our own script averages the atoms' charges, and gives any maximum of the density on a bond between two like atoms of a non-metal or metalloid to those atoms.", "The values leave out spin–orbit coupling.", "The remaining notes are on the crystal's structure and ground state.", "The gap in r²SCAN+rVV10 is typically 20 to 30% too narrow, by our tests."], "values": {"mean_charges_e": {"K": 0.84, "Zn": 0.93, "Sn": 1.6, "N": -1.11, "H": 0.5, "S": -0.99}, "charges_of_unlike_sites_e": {"S1": -1.03, "S2": -1.0, "S3": -0.92, "S4": -1.01}, "mean_basin_volumes_Å3": {"K": 21.5, "Zn": 13.1, "Sn": 17.8, "N": 17.1, "H": 4.0, "S": 34.0}}, "structure": {"cell": {"a": 13.813, "c": 9.343}, "sites": [["K", "2a", 0, 0, 0], ["K", "8g", 0.2636, 0.2636, 0], ["Zn", "8i", 0.1386, 0, 0.3583], ["Sn", "2c", 0, 0.5, 0.25], ["Sn", "8i", 0.224, 0, 0.7285], ["N", "2d", 0, 0.5, 0.75], ["H", "8i", 0.44, 0, 0.1855], ["S", "2b", 0, 0, 0.5], ["S", "8i", 0.2825, 0, 0.4886], ["S", "8i", 0.3585, 0, 0.9022], ["S", "16j", 0.1363, 0.1428, 0.7872]], "relaxed_in": "r²SCAN+rVV10", "starting_structure": "a measured one from the Crystallography Open Database"}, "ground_state": {"method": "r²SCAN+rVV10", "program": "our DFT code", "energy_above_hull_meV_per_atom": 17, "magnetic_order": "none"}, "notes_on_the_results": {"notes": ["The basins leave out 3% of the cell, where the density is under 0.001 electrons per bohr³."]}, "run_times": {"this_property": ["Our DFT code, r²SCAN+rVV10 single point with Bader charges (36 atoms, 45 k-points): 27 s on 16 vCPUs (AMD EPYC)."]}}